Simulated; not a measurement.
{"property": "adsorption energy", "adsorbate": "SF4", "adsorbate_name": "sulfur tetrafluoride", "adsorbate_formula": "F4S", "surface": "bare Ir(111)", "series": ["Adsorption of fluorinating gases on bare Ir(111), changing the gas", "Adsorption of compounds of S on bare Ir(111), changing the ligands", "Adsorption of the compounds MF4 on bare Ir(111), changing the central atom M", "Adsorption of SF4 on the close-packed faces of bare metals, changing the metal"], "definition": "The energy of the slab with one adsorbate, less those of the relaxed clean slab and the free adsorbate, so that a negative one means binding. It has no zero-point, thermal or spin–orbit term.", "method": "Plane-wave PAW DFT, with a dipole correction and Gaussian smearing of 0.2 eV, extrapolated to none. r²SCAN+rVV10 relaxed the slabs at a cutoff of 570 eV with a shifted 2×2 mesh, and their energies are single points with a shifted 3×3 mesh. rev-vdW-DF2 and vdW-DF2 each relaxed the lowest structure and its references again, with no search of its own (so a looser form may be lower in it) and with the slab scaled to its own lattice, at 510 eV (570 for vdW-DF2). The free adsorbate is in a box, at Γ with 0.01 eV of smearing. The DFT code's cutoffs are the middle of a smooth edge, and its single points have its search for lower electronic states. The slab's runs have no spin.", "slab": "The slab was cut from the bulk crystal, with 4 atomic layers. The lowest 2 are held at the bulk's places. Its cell has 64 Ir, and one adsorbate on one side, which is 0.98 per nm².", "search": "The learned potential PET-MAD with D3 and another learned potential proposed poses from 208 starts and 48 further moves. DFT took a few steps in 9 trials, and went on to relax 5. The search was for the whole molecule, and didn't look for its reactions, whose products may lie much lower. Starts were put in contact, so a barrier may lie between the gas and a structure here.", "known_errors": "Against 16 measured energies of NH₃ and small organic molecules on Cu, Ag, Au and Pt, r²SCAN+rVV10 failed our check. It missed them by 0.22 eV on average (31% of their mean), always binding too strongly, and changes between like cases by 0.22 eV (42%). The other methods' errors in the energies were 11% in rev-vdW-DF2, 34% in vdW-DF2 and 55% in RPBE (4 cases). None of those adsorbates had F. Against the RPA on its own structures, on Cu, Ru, Mo and TiN, r²SCAN+rVV10 bound molecules more strongly by 0.42 eV on average (44%, in 38 cases), and atoms and radicals by 0.45 eV (12%, in 17). rev-vdW-DF2 did so by 21% and 13%. In 70 random cases, two searches that were at least as thorough as this one differed by over 0.05 eV in five (by up to 1.2 eV, or about 50%), and in a sixth only one of them found a minimum with the molecule whole. So a lower structure is missed in a few per cent or more. In 25 cases, 1.3 to 2 times the area moved the energy by 0.02 eV on average (1%), and 0.19 at most. On ten metallic faces two more held layers moved CO's and O's energies by 0.06 eV on average (2%), and by 0.13 at most. ", "lower_product_from_another_start": {"about": "So in r²SCAN+rVV10 the whole adsorbate is at best metastable. The barrier to this wasn't calculated and may be high, and other products may lie lower.", "binding": "It is split into F3S (bonded to the surface's Ir) and F (bonded to the surface's Ir). Within the adsorbate 1 S–F bond opened."}, "in_r²SCAN+rVV10": {"geometry": {"about": "A bond here is a distance within 0.4 Å of the sum of two covalent radii, or 0.3 Å with H.", "binding": "Its S is bonded to 1 Ir of the surface.", "bonds_to_the_surface": {"adsorbate S (which had bonds to 4 F) to surface Ir": {"ang": [2.18], "bond_index_ICOBI": [0.66]}}, "height_of_its_lowest_S_over_the_outermost_Ir_ang": 2.38, "its_most_changed_bonds_free_and_adsorbed_ang": {"S–F": [[1.662, 1.672], [1.562, 1.569], [1.663, 1.67], [1.562, 1.568]]}, "largest_move_in_the_slab_but_for_H_ang": {"Ir": 0.21}, "shortest_distance_to_its_periodic_images_ang": 7.53}, "parts_of_the_energy_eV": {"straining_the_slab": 0.27, "straining_the_adsorbate": 0.07, "joining_the_two_in_those_shapes": -1.27}, "rVV10's_term_within_the_whole_eV": -0.39, "bader_charges_e": {"net_on_the_adsorbate's_atoms": -0.17, "at_its_closest_bonds_before_and_after": {"adsorbate S (which had bonds to 4 F)": [2.69, 2.52], "surface Ir": [-0.07, 0.0]}}, "dipole_of_the_free_adsorbate_debye": 0.59, "work_function_clean_and_covered_eV": [5.63, 5.55], "d_band_centre_of_the_clean_site_from_the_fermi_level_eV": {"Ir": -2.32}, "vibrations": {"about": "Harmonic and unscaled. The slab is fixed but for atoms bonded to the adsorbate (unless 6.5 or more times as heavy as their partner), so some modes are partly the slab's. The zero-point change is with all of it fixed. The adsorbed list has only modes with over 12% of their kinetic energy on the adsorbate. Modes against the surface are rough, and those under 100 cm⁻¹ aren't listed.", "free_per_cm": [860, 828, 718, 537, 518, 509, 451, 339, 217], "adsorbed_per_cm": [804, 781, 610, 550, 546, 483, 465, 419, 236, 229, 195, 150, 122, 117], "change_of_zero_point_energy_on_adsorption_eV": 0.03}, "structure": {"about": "In Å, from the slab's nearest atom, with z along the outward normal.", "cell_ang": [[10.844, 0.0, 0.0], [-5.422, 9.391, 0.0], [0.0, 0.0, 28.0]], "adsorbate": ["S -0.02 -0.01 2.18", "F -1.08 -0.62 3.16", "F 1.04 0.59 3.17", "F -0.84 1.42 2.41", "F 0.80 -1.46 2.40"], "nearest_atoms_of_the_slab": ["Ir 0.00 0.00 0.00", "Ir 1.36 -2.37 -0.22", "Ir -1.37 2.37 -0.22", "Ir -1.38 -2.37 -0.22", "Ir 1.36 2.37 -0.22", "Ir -2.75 -0.01 -0.22", "Ir 2.73 0.00 -0.22", "Ir -0.01 -4.70 -0.21", "Ir -4.08 2.35 -0.21", "Ir 4.06 -2.35 -0.21"]}}, "as_the_other_functionals_relaxed_it": {"rev-vdW-DF2": {"lattice_longer_by_percent": 0.6, "bond_from_its_S_to_Ir_ang": 2.23}, "vdW-DF2": {"lattice_longer_by_percent": 4.0, "bond_from_its_S_to_Ir_ang": 2.35}}, "orbital_levels_from_the_vacuum_eV": {"about": "An empty level within 1.2 eV of the vacuum is left out.", "r²SCAN+rVV10": {"free_adsorbate": {"highest_filled": -8.72, "lowest_empty": -3.04}}}, "runs_below": "They are those on the slab with its adsorbate, and any that ran out of memory. The references' had like inputs, and are left out with their warnings. The first steps were stopped after six on purpose, which the DFT code can call a failure.", "run_times": ["relaxations with a learned potential, and not DFT (69 atoms): 28 s on one shared H100.", "search for poses with the learned potential PET-MAD-S 1.6.0 and D3 (69 atoms): 690 s on 16 vCPUs (AMD EPYC).", "r²SCAN+rVV10 first steps from several poses in the DFT code, 3 runs (69 atoms): 144 to 1,144 s each on 8 vCPUs (AMD EPYC, Intel Xeon).", "r²SCAN+rVV10 relaxation, 4 runs (69 atoms): 159 to 584 s each on 8 vCPUs (AMD EPYC, Intel Xeon).", "r²SCAN+rVV10 forces at displaced structures, for vibrations, in the DFT code (69 atoms): 7,819 s on 8 vCPUs (Intel Xeon).", "r²SCAN+rVV10 single point, 2 runs (69 atoms): 276 to 691 s each on 8 vCPUs (AMD EPYC).", "rev-vdW-DF2 relaxation, 2 runs (69 atoms): 105 to 367 s each on 8 vCPUs (AMD EPYC, Intel Xeon).", "rev-vdW-DF2 single point, 2 runs (69 atoms): 97 to 98 s each on 8 vCPUs (AMD EPYC).", "vdW-DF2 relaxation, 2 runs (69 atoms): 171 to 549 s each on 8 vCPUs (AMD EPYC, Intel Xeon).", "vdW-DF2 single point, 2 runs (69 atoms): 107 to 132 s each on 8 vCPUs (AMD EPYC)."]}